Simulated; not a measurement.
{"formula": "YIn3", "space_group": "Pm-3m", "property": "electric field gradients and quadrupole couplings", "method": {"name": "r²SCAN", "program": "dft", "known_error": "In our tests on 74 crystals, 83 quadrupole couplings of various elements lay typically 10% from the measured ones, and within 25% four times in five, though small ones can be far off."}, "notes": ["The gradients are for atoms at rest. Vzz is the tensor's principal value of largest size. A coupling is the size of eQVzz/h, for the isotope's tabulated quadrupole moment Q (Stone, IAEA, INDC(NDS)-0833, 2021).", "Spin–orbit coupling is left out, which can move the gradients at and beside In. In our tests it moved some heavy elements' by next to nothing, and Bi's in Bi₂Se₃ by over half."], "caution": "The crystal's structure or ground state is in some doubt; see the notes after the results.", "structure": {"cell": {"a": 4.614}, "sites": [["Y", "1a", 0, 0, 0], ["In", "3c", 0, 0.5, 0.5]], "relaxed_in": "r²SCAN", "starting_structure": "a measured one from the Crystallography Open Database"}, "values": {"sites": {"Y": {"Vzz_1e21_V_per_m2": 0.0}, "In": {"Vzz_1e21_V_per_m2": 11.9, "asymmetry": 0.0, "Vzz_axis": "along ⟨100⟩", "isotope": "115In", "quadrupole_coupling_size_MHz": 222, "highest_NQR_line_MHz": 37.1}}}, "ground_state": {"method": "r²SCAN", "program": "dft", "energy_above_hull_meV_per_atom": 0, "magnetic_order": "none"}, "notes_on_the_results": {"notes": ["By Löwdin's projections, In's p orbital along the axis of Vzz holds 0.56 electrons, and the two across it 0.73 each on average. These counts move charge from anions to cations, so they compare only between sites with like neighbours, and to about 0.03 electron. So small an imbalance says little about the gradient.", "The remaining notes are on the crystal's structure and ground state.", "Learned potentials relaxed some other structures of this formula and put them higher, and DFT didn't calculate them, so one may still be lower."]}, "run_times": {"this_property": ["r²SCAN single point with electric field gradients, 2 runs (4 atoms): 15 s (4,394 k-points) and 26 s (9,826 k-points) on 4 vCPUs (Intel Xeon).", "r²SCAN single point (4 atoms, 2,000 k-points): 9 s on 4 vCPUs (Intel Xeon).", "Together these used 3.3 vCPU-minutes."]}}